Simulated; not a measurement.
{"formula": "Tl4PuS4", "space_group": "C2/m", "property": "relaxed structure and formation energy", "method": {"name": "r²SCAN+rVV10", "program": "dft", "known_error": "On compounds of Pa to Cm in our tests, with or without rVV10, it missed over 50 measured formation enthalpies by 0.07 to 0.08 eV per atom and 147 volumes by 2.2% on average."}, "notes": ["A learned potential took the relaxation's first steps, and DFT finished it. No distortion of lower symmetry was looked for, except any that an order of spins or orbitals brings, so the crystal may be unstable against one.", "The values with spin–orbit coupling rest on a further run, with no atom moved and the spins started along c. All the others leave it out. With Pa to Cm we haven't tested the coupling's effect on the formation energy against measurement, and it can differ much between functionals and between programs.", "The hull is built from a list of measured and predicted phases of these elements, in the same method. Most of those were relaxed by a learned potential and then loosely by DFT, which in a few left the potential's cell as it was.", "In our tests the cohesive energies of Th to Cm missed by up to 1 eV per atom.", "Without spin–orbit coupling, which lowers free atoms of Tl, Pb, Bi and Po, the cohesive energy is too high.", "The density takes Pu's mass number as 244.", "A label such as Tl1 counts that element's sites, in the structure's order.", "Our list of phases has no other structure of this formula, so none was compared.", "A partly filled 5f shell has several states in r²SCAN, and a calculation can end in one that is up to 0.1 eV per atom above the lowest, with another gap and another ranking of the magnetic orders.", "The moments on plutonium are the spins alone, without the orbital moment, which opposes the spin and is usually as large or larger. The real moments on plutonium, and their order, may be quite different, or they may vanish. With five 5f electrons plutonium's real moment is about 1 μB at most, and with six it is zero, so a larger spin here doesn't mean a larger real moment.", "Plutonium has no stable isotope, so this crystal is radioactive.", "r²SCAN+rVV10 can choose the wrong magnetic order, or give one to a crystal that really has none."], "caution": "Some of these results are doubtful; see the notes after them.", "values": {"formation_energy_eV_per_atom": -0.936, "energy_above_hull_meV_per_atom": 0, "cohesive_energy_eV_per_atom": 3.76, "band_gap_eV": 0.4, "gap_is_direct": false, "least_direct_gap_eV": 0.62, "density_g_per_cm3": 7.97, "volume_Å3_per_atom": 27.55, "magnetic_order": "ferromagnetic", "kind_of_order_is_decided_in_this_method": false, "net_moment_μB_per_formula_unit": 4.0, "formation_energy_with_spin_orbit_eV_per_atom": -0.887, "band_gap_with_spin_orbit_eV": 0.39, "dimensions_of_bonding": 2, "is_polar": false, "nearest_neighbours_Å": {"Pu–S": 2.67, "Tl–S": 2.87}, "neighbours": {"Tl1": "5 S (1 at 2.87, 2 at 3.05 and 2 at 3.37 Å)", "Tl2": "4 S (2 at 2.90, 1 at 3.09 and 1 at 3.24 Å) [TlS₄, all to one side, with angles of 79, 87, 90 and 161°]", "Pu": "6 S (2 at 2.67 and 4 at 2.72 Å) [PuS₆ octahedron, angles 82 to 98°]", "S1": "1 Pu at 2.67 Å and 5 Tl (2 at 2.90, 2 at 3.05 and 1 at 3.24 Å)", "S2": "2 Pu at 2.72 Å and 4 Tl (1 at 2.87, 1 at 3.09 and 2 at 3.37 Å)"}, "shortest_distances_of_other_pairs_Å": {"Tl–Tl": 3.78}, "lowest_mixture_of_other_formulas": [{"formula": "Tl3PuS3", "space_group": "P2_1/m", "share_of_atoms": 0.467, "formation_energy_eV_per_atom": -1.05, "structure_is_from": "Alexandria"}, {"formula": "Tl2S", "space_group": "P3", "share_of_atoms": 0.333, "formation_energy_eV_per_atom": -0.418, "structure_is_from": "the Materials Project"}, {"formula": "TlPu2S6", "space_group": "Immm", "share_of_atoms": 0.2, "formation_energy_eV_per_atom": -1.349, "structure_is_by_analogy": true}], "energy_above_that_mixture_meV_per_atom": -37}, "structure": {"cell": {"a": 13.732, "b": 4.098, "c": 10.335, "beta": 121.5}, "sites": [["Tl", "4i", 0.1897, 0, 0.7637], ["Tl", "4i", 0.4182, 0, 0.601], ["Pu", "2a", 0, 0, 0], ["S", "4i", 0.1703, 0, 0.2896], ["S", "4i", 0.3969, 0, 0.0568]], "relaxed_in": "r²SCAN+rVV10", "before_relaxation": {"source": "a calculated one from the Alexandria database", "space_group": "C2/m", "cell": {"a": 14.297, "b": 4.126, "c": 10.567, "beta": 121.24}, "sites": [["Tl", "4i", 0.1999, 0, 0.7769], ["Tl", "4i", 0.4159, 0, 0.6096], ["Pu", "2a", 0, 0, 0], ["S", "4i", 0.1677, 0, 0.2798], ["S", "4i", 0.4057, 0, 0.0626]]}}, "notes_on_the_results": {"notes": ["Through its 5 S, Tl1 shares edges with 5 Tl and 3 Pu, and corners with 7 Tl (Tl–S–Tl 72 to 168°) and 2 Pu. Through its 4 S, Tl2 shares edges with 3 Tl and 2 Pu, and corners with 9 Tl (Tl–S–Tl 72 to 168°) and 1 Pu. Through its 6 S, Pu shares edges with 10 Tl and 2 Pu, and corners with 6 Tl.", "The strongest bonds, judged by their lengths, form layers, and the shortest contact between those is Tl–S at 3.37 Å.", "The formation energy is relative to hcp Tl, distorted δ-Pu (not its usual form, antiferromagnetic in r²SCAN+rVV10, unlike the real metal) and orthorhombic S₈.", "The magnetic order is undecided, since the lowest states are too close to rank with confidence.", "The band gap is indirect, from Γ to the zone-boundary point k = (0.5, 0.5, 0). Both edges of the gap belong to the majority spin. The least direct gap within one spin lies at the zone-boundary point k = (0, 0, 0.5). r²SCAN puts the filled 5f levels of plutonium too high and the empty ones too low, so the real gap may be much wider than r²SCAN's. Here k is in the reciprocal axes of the conventional cell.", "Spin–orbit coupling changes the gap by at most a third, and on average narrows the direct gaps by under a third of the least one, so the bands are taken not to be inverted by it."]}, "run_times": {"relaxation_and_ground_state": ["The learned potential PET-OMat, first guess at the structure, which DFT may not use (9 atoms): 9 s on 4 vCPUs (AMD EPYC).", "r²SCAN+rVV10 single point, 3 runs (9 atoms, spin-polarised): from 35 s (48 k-points, light settings) to 72 s (36 k-points) on 4 vCPUs (Intel Xeon), summing to 2.4 min.", "r²SCAN+rVV10 single point, 7 runs (spin-polarised): from 8 s (9 atoms, 96 k-points, light settings) to 54 s (9 atoms, 192 k-points) on 16 vCPUs, summing to 3.4 min.", "r²SCAN+rVV10 relaxation, 4 runs (spin-polarised): from 28 s (9 atoms, 144 k-points, 2 steps) to 1.8 min (9 atoms, 81 k-points, 11 steps) on 16 vCPUs, summing to 4.8 min.", "r²SCAN+rVV10 single point with band energies, 2 runs (9 atoms, 180 k-points, spin-polarised): 36 s (bands at 60 k-points) and 37 s (bands at 159 k-points) on 16 vCPUs (AMD EPYC).", "r²SCAN+rVV10 single point with band energies (9 atoms, 48 k-points, bands at 14 k-points, spin-polarised): 83 s on 4 vCPUs (Intel Xeon).", "r²SCAN+rVV10+SOC single point with band energies, 2 runs (9 atoms, 48 k-points): 1.8 min (bands at 14 k-points) and 3.0 min (with a search for the band edges over many further k-points) on 16 vCPUs.", "Together these used 4.0 vCPU-hours."]}}